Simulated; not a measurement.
{"material": "amorphous La₅₉Al₃₁Hf₁₀ oxide", "nominal_atomic_percent": {"Al": 12.16, "Hf": 3.92, "La": 23.14, "O": 60.78}, "how_its_cells_were_made": "The learned potential PET-MAD-S 1.6 cooled 6 melts of about 101 atoms (starting temperature 3700 to 4100 K) at 82 to 91 K/ps, with its pressure corrected to DFT's, to 45% of their starting temperature, and then to 300 K in a few ps. VASP, in r²SCAN+rVV10 without spin, then relaxed each glass's atoms and volume at 0 K. Springs kept the hot anions from pairing. So fast a quench leaves more disorder than a real glass has, and the composition may really crystallise or unmix.", "cell": "Number 4 of 6. One cell's values scatter about the glass's.", "atoms_in_the_cell": {"Al": 12, "Hf": 4, "La": 22, "O": 59}, "structure": {"method": "A learned potential's quench, last relaxed in r²SCAN+rVV10 by our DFT code.", "cubic_cell_side_angstrom": 11.287, "positions_angstrom": {"Al": [[0.14, 1.85, 8.19], [9.73, 3.28, 10.27], [6.51, 2.41, 5.5], [5.86, 3.53, 8.29], [5.06, 6.43, 8.03], [5.52, 6.7, 2.99], [4.01, 1.43, 2.14], [10.94, 9.34, 0.85], [9.06, 0.12, 10.67], [6.45, 10.68, 5.18], [6.1, 3.67, 2.86], [9.67, 7.55, 2.28]], "Hf": [[0.57, 10.34, 6.02], [3.87, 11.12, 10.88], [1.67, 0.18, 3.28], [2.88, 7.21, 10.23]], "La": [[8.73, 0.53, 7.27], [3.56, 8.5, 5.94], [0.59, 1.75, 0.64], [2.49, 8.46, 2.26], [7.36, 5.84, 11.1], [9.15, 11.2, 3.23], [0.24, 5.65, 0.4], [4.47, 4.83, 5.42], [6.34, 9.54, 9.01], [6.72, 1.87, 0.27], [1.83, 4.66, 7.68], [0.26, 2.67, 5.12], [6.7, 9.15, 1.45], [0.23, 6.52, 4.87], [7.59, 7.86, 5.55], [3.66, 3.88, 10.57], [3.53, 0.98, 6.96], [8.84, 4.57, 7.1], [9.13, 4.57, 2.83], [1.18, 10.04, 9.39], [2.41, 4.62, 2.79], [10.54, 7.43, 8.43]], "O": [[6.92, 3.79, 4.43], [6.18, 3.67, 10.03], [2.54, 6.52, 0.85], [5.55, 2.03, 2.65], [11.19, 1.32, 3.07], [9.36, 6.25, 1.12], [11.15, 0.11, 7.89], [11.14, 5.64, 7.16], [9.25, 4.84, 9.61], [7.0, 6.73, 2.08], [1.89, 5.41, 9.85], [6.11, 5.11, 7.5], [0.12, 7.8, 2.01], [7.23, 9.77, 3.86], [11.14, 8.51, 6.45], [2.06, 0.63, 10.4], [10.11, 11.17, 5.34], [4.88, 4.97, 2.85], [1.59, 9.64, 4.35], [7.29, 10.02, 6.63], [1.56, 2.36, 7.35], [3.6, 6.17, 7.05], [3.43, 11.05, 2.09], [7.33, 0.95, 5.03], [8.3, 0.33, 1.01], [4.79, 2.5, 5.61], [1.94, 4.35, 5.2], [3.14, 9.18, 10.89], [1.86, 3.71, 0.71], [2.54, 6.9, 4.16], [1.63, 0.74, 5.23], [7.0, 2.59, 7.25], [2.55, 2.08, 2.87], [8.4, 10.56, 9.29], [5.82, 10.77, 0.0], [2.26, 10.16, 7.15], [0.2, 5.06, 2.81], [7.19, 3.86, 1.52], [5.48, 8.0, 7.47], [5.63, 6.83, 4.76], [4.23, 1.78, 0.39], [4.76, 8.14, 2.39], [0.03, 2.7, 9.7], [9.29, 9.19, 1.73], [4.47, 11.18, 8.99], [7.0, 8.02, 10.66], [0.03, 8.26, 10.71], [10.13, 2.51, 7.17], [9.35, 7.04, 3.92], [4.75, 10.53, 5.53], [4.1, 3.28, 8.31], [10.12, 3.47, 0.7], [1.86, 7.84, 8.68], [4.61, 6.31, 9.75], [0.79, 10.38, 1.79], [8.76, 1.8, 10.06], [10.66, 10.85, 11.02], [9.87, 4.35, 5.01], [8.6, 6.9, 7.32]]}}, "density": {"method": "The volume that VASP's r²SCAN+rVV10 gave after the learned potential's quench.", "known_error": "It was 4% from the measured density (root mean square) in 45 oxide glasses and dense films.", "g_per_cm3": 5.82}, "thermal_conductivity": {"method": "Calculated by the harmonic theory of Allen and Feldman, in r²SCAN+rVV10 without spin, by our plane-wave PAW DFT code. That relaxed the cell's atoms again at its volume, to 0.003 eV/Å, and found its force constants by perturbation theory, at 500 eV and Γ. They were interpolated to 4×4×4 wavevectors, with the long-ranged forces of the Born charges. A mode's diffusivity sums its couplings to the others by the heat flux, and we gave that sum's delta function a Gaussian's standard deviation of 1 meV, which is four spacings of the lower half of the modes. The modes have Bose–Einstein statistics, and the structure is frozen at every temperature. Anharmonicity, the long free paths of sound waves, any electrons' heat and a film's interfaces are left out.", "known_error": "It usually reads low, and it failed its check on films. For about 55 bulk oxide glasses at room temperature, it gave a median 0.8 of the measured value, and 0.65 to 1.1 for eight in ten. About a quarter of those were measured as diffusivities, which we multiplied by our own heat capacities. For 19 oxide and nitride films the median was 0.8 too, but that range was 0.5 to 1.6, and it predicted the changes between one laboratory's films no better than assuming none. In–Zn and In–Ga–Zn oxides read 0.45 to 0.75, and no oxide of Hf or Zr could be checked. Other temperatures are nearly unchecked, and the cold values can be much lower still, as Si₃N₄'s was at 100 K.", "at_300_k_w_per_m_k": 0.714, "along_x_y_and_z_at_300_k_w_per_m_k": [0.642, 0.777, 0.721], "by_temperature_w_per_m_k": {"100 K": 0.38, "150 K": 0.513, "200 K": 0.606, "250 K": 0.669, "300 K": 0.714, "400 K": 0.767, "500 K": 0.797, "600 K": 0.814}}, "dielectric_response": {"method": "Perturbation theory in r²SCAN+rVV10 by our DFT code, on a shifted 2×2×2 mesh, with the ions' part from the harmonic modes at Γ. One soft mode can dominate that part in a cell.", "known_error": "These weren't themselves checked against measurements. In 356 oxide cells both constants were a median 2% above those of a method in VASP, whose static constant erred by about 25% against measured oxides. That one was 1.6 to 1.8 times too high for five of nine films with much La or Zr, and only 0.4 to 0.6 of the four highest measured constants, those of Nb₂O₅, SrTa₂O₆, LaLuO₃ and a bismuth borate.", "electronic_dielectric_constant": 3.85, "static_dielectric_constant": 19.4, "mean_born_charges_e": {"Al": 2.63, "Hf": 4.53, "La": 4.06, "O": -2.36}}, "run_times": ["r²SCAN+rVV10 relaxation, perturbation theory with a field and Allen–Feldman sums in our DFT code (97 atoms): 651 s on 16 vCPUs (AMD EPYC)."]}